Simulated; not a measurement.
{"formula": "CuMnAu2O6", "space_group": "C2/c", "property": "relaxed structure and formation energy", "method": {"name": "r²SCAN+U (U = 1.7 eV on Mn)", "program": "our DFT code", "known_error": "On oxides and halides with a U in our tests, it missed measured formation enthalpies by 0.03 eV per atom and volumes by 1% on average. Its competing phases and elements may have used one too. Put on one zero, their energies agreed within 0.13 meV per atom in nine of ten, but about one magnetic run in fifty ended in another state."}, "notes": ["A learned potential took the relaxation's first steps, and DFT finished it. No distortion of lower symmetry was looked for, except any that an order of spins or orbitals brings, so the crystal may be unstable against one.", "The values with spin–orbit coupling rest on a further run, with no atom moved and the spins started along c. All the others leave it out. In our tests on six compounds, our DFT code and VASP differed by 0.01 eV per atom on average in the coupling's effect on the formation energy.", "The hull is built from a list of measured and predicted phases of these elements, in the same method. Most of those were relaxed by a learned potential and then loosely by DFT, which in a few left the potential's cell as it was.", "The energies of the metals with a U, and of O₂, F₂ and Cl₂, each have a shift that is fitted to measured formation enthalpies.", "A label such as O1 counts that element's sites, in the structure's order.", "The formation energy is relative to fcc Cu, Mn's fitted energy, fcc Au and O₂'s fitted energy.", "Our list of phases has no other structure of this formula, so none was compared.", "r²SCAN binds monovalent Cu in oxides too weakly against divalent Cu and the metal, by about 0.1 eV for each Cu atom in our test against measurement. So it makes Cu₂O unstable against CuO and Cu, though the real one is stable.", "Its gap is called direct or indirect in the zone of the magnetic cell, which is twice as large as the crystal's primitive cell and folds its bands.", "r²SCAN+U can choose the wrong magnetic order, or give one to a crystal that really has none."], "caution": "Some of these results are doubtful; see the notes after them.", "values": {"formation_energy_eV_per_atom": -0.713, "energy_above_hull_meV_per_atom": 126, "band_gap_eV": 0.16, "gap_is_direct": false, "least_direct_gap_eV": 0.26, "density_g_per_cm3": 8.76, "volume_Å3_per_atom": 11.53, "magnetic_order": "antiferromagnetic", "kind_of_order_is_decided_in_this_method": true, "net_moment_μB_per_formula_unit": 0.0, "formation_energy_with_spin_orbit_eV_per_atom": -0.734, "band_gap_with_spin_orbit_eV": 0.18, "dimensions_of_bonding": 3, "is_polar": false, "nearest_neighbours_Å": {"Mn–O": 1.86, "Cu–O": 1.9, "Au–O": 1.95}, "neighbours": {"Cu": "6 O (2 at 1.90, 2 at 1.99 and 2 at 2.21 Å) [CuO₆ octahedron, uneven bonds, angles 78 to 107°]", "Mn": "6 O (2 at 1.86, 2 at 2.05 and 2 at 2.22 Å) [MnO₆ octahedron, uneven bonds, angles 78 to 107°]", "Au": "6 O (4 at 1.95 to 2.06 and 2 at 2.80 to 2.81 Å) [AuO₄ square]", "O1": "2 Au at 2.03 and 2.06 Å, 1 Cu at 2.21 Å and 1 Mn at 2.22 Å", "O2": "2 Cu at 1.90 and 1.99 Å and 2 Au at 1.95 and 2.80 Å", "O3": "2 Mn at 1.86 and 2.05 Å and 2 Au at 1.97 and 2.81 Å"}, "shortest_distances_of_other_pairs_Å": {"Au–Au": 2.98, "Cu–Cu": 3.01, "Mn–Mn": 3.04, "Cu–Au": 3.37, "Mn–Au": 3.41, "Cu–Mn": 3.88}, "lowest_mixture_of_other_formulas": [{"formula": "Au2O3", "space_group": "Fdd2", "share_of_atoms": 0.4, "formation_energy_eV_per_atom": -0.233, "structure_is_from": "the Materials Project"}, {"formula": "MnO2", "space_group": "P4_2/mnm", "share_of_atoms": 0.3, "formation_energy_eV_per_atom": -1.836, "structure_is_from": "the Materials Project"}, {"formula": "CuAuO2", "space_group": "R-3m", "share_of_atoms": 0.16, "formation_energy_eV_per_atom": -0.561, "structure_is_from": "the Materials Project"}, {"formula": "Cu3O4", "space_group": "P2_1/c", "share_of_atoms": 0.14, "formation_energy_eV_per_atom": -0.753, "structure_is_by_analogy": true}], "energy_above_that_mixture_meV_per_atom": 126}, "structure": {"cell": {"a": 9.849, "b": 9.485, "c": 4.936, "beta": 89.65}, "sites": [["Cu", "4e", 0, 0.0911, 0.25], ["Mn", "4e", 0, 0.5932, 0.25], ["Au", "8f", 0.2484, 0.1534, 0.762], ["O", "8f", 0.1077, 0.2496, 1.0025], ["O", "8f", 0.1093, 0.054, 0.5565], ["O", "8f", 0.1106, 0.4438, 0.4508]], "relaxed_in": "r²SCAN+U (U = 1.7 eV on Mn)", "before_relaxation": {"source": "a calculated one from the Alexandria database", "space_group": "C2/c", "cell": {"a": 9.997, "b": 9.762, "c": 4.998, "beta": 90.98}, "sites": [["Cu", "4e", 0, 0.092, 0.25], ["Mn", "4e", 0, 0.5952, 0.25], ["Au", "8f", 0.2493, 0.1527, 0.7589], ["O", "8f", 0.1093, 0.2524, 0.9895], ["O", "8f", 0.1101, 0.0537, 0.5469], ["O", "8f", 0.1096, 0.4447, 0.4484]]}}, "notes_on_the_results": {"notes": ["Against the structure on which the magnetic orders were first compared, the lowest one's relaxation shifts atoms by up to 0.06 Å.", "Occupations of the d shells' natural orbitals, out of 1 for each spin, with U = 1.7 eV on Mn: Mn, majority 0.99 × 3, 0.94, 0.48 and minority 0.25, 0.15, 0.10, 0.08, 0.05.", "The electrons with a U may settle in several states, and this is the lowest that a search found in this cell.", "Its band edges weren't searched for again with spin–orbit coupling, so its gap with that may be too wide. Spin–orbit coupling changes the gap little, and narrows the direct gaps little on average, so the bands are taken not to be inverted by it.", "The crystal has moments on Cu, which has no U, and in our tests on such compounds so narrow a gap in r²SCAN+U was typically a seventh of HSE06's."]}, "run_times": {"relaxation_and_ground_state": ["The learned potential PET-OMat, first guess at the structure, which DFT may not use (20 atoms): 12 s on 4 vCPUs (AMD EPYC).", "Our DFT code, r²SCAN+U single point, 4 runs (spin-polarised): from 32 s (40 atoms, 12 k-points, light settings) to 97 s (20 atoms, 40 k-points) on 4 vCPUs (AMD EPYC), summing to 3.9 min.", "Our DFT code, r²SCAN+U single point, 16 runs (spin-polarised): from 14 s (20 atoms, 128 k-points, light settings) to 1.9 min (80 atoms, 32 k-points, light settings) on 16 vCPUs (AMD EPYC), summing to 12 min.", "Our DFT code, r²SCAN+U search for the lowest filling of the orbitals, 2 runs (spin-polarised, light settings): 21 s (20 atoms, 12 k-points) and 29 s (40 atoms, 6 k-points) on 4 vCPUs (AMD EPYC).", "Our DFT code, r²SCAN+U relaxation, 2 runs (spin-polarised, 7 steps): 74 s (20 atoms, 160 k-points) and 82 s (40 atoms, 54 k-points) on 16 vCPUs (AMD EPYC).", "Our DFT code, r²SCAN+U single point with band energies, 4 runs (40 atoms, spin-polarised): from 30 s (24 k-points, bands at 16 k-points) to 2.3 min (192 k-points, bands at 121 k-points) on 16 vCPUs (AMD EPYC), summing to 6.5 min.", "Our DFT code, r²SCAN+U+SOC single point with band energies (40 atoms, 24 k-points, bands at 16 k-points): 16 min on 16 vCPUs (AMD EPYC).", "Together these used 10 vCPU-hours."]}}